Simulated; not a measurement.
{"series": "Ions by the loss of H from MH(tBu), in the gas", "what_changes": "the central atom, M", "about": "These values are gathered from the members' own records, and the series may have further members that aren't given here. A pair of members is compared in the methods that have both. The methods disagree on it if two put it in opposite orders, each by more than any stated margin, and it's otherwise too close to tell if one is within that margin. Signs are counted likewise. A percentage is null where the mean size is within the margin. Agreement between methods doesn't show that they're right.", "quantities": [{"quantity": "the threshold at 0 K of dissociative attachment, with the electron on what is lost, in eV", "methods_and_checks": ["A threshold is the least energy that an electron has to bring for the parts at rest, with no barrier or resonance calculated, and a negative one means that the step gives out energy. Single points in PySCF, in a triple-zeta basis with diffuse functions (quadruple zeta for CCSD(T)), on ωB97X-D3(BJ) structures, with a shared spin–orbit shift and, unless the value is vertical, zero-point energy. A member may never have been made. Each ion has the lowest form that any start reached. Other isomers weren't searched for, and may lie lower. Thresholds of attachment aren't checked against measurements."], "members": [{"member": "e⁻ + MgH(tBu) → Mg(tBu) + H⁻", "ωB97M-V": 2.15, "PBE0-D3(BJ)": 2.06, "r²SCAN-D4": 2.03, "B2GP-PLYP-D3(BJ)": 2.23, "CCSD(T)": 2.15}, {"member": "e⁻ + ZnH(tBu) → Zn(tBu) + H⁻", "ωB97M-V": 2.45, "PBE0-D3(BJ)": 2.43, "r²SCAN-D4": 2.39, "B2GP-PLYP-D3(BJ)": 2.57, "CCSD(T)": 2.49}, {"member": "e⁻ + AlH(tBu) → Al(tBu) + H⁻", "ωB97M-V": 1.12, "PBE0-D3(BJ)": 1.45, "r²SCAN-D4": 1.56, "B2GP-PLYP-D3(BJ)": 1.45, "CCSD(T)": 1.24}, {"member": "e⁻ + PH(tBu) → P(tBu) + H⁻", "ωB97M-V": 2.52, "PBE0-D3(BJ)": 2.56, "r²SCAN-D4": 2.51, "B2GP-PLYP-D3(BJ)": 2.64, "CCSD(T)": 2.49}, {"member": "e⁻ + AsH(tBu) → As(tBu) + H⁻", "ωB97M-V": 2.17, "PBE0-D3(BJ)": 2.27, "r²SCAN-D4": 2.23, "B2GP-PLYP-D3(BJ)": 2.33, "CCSD(T)": 2.17}, {"member": "e⁻ + SeH(tBu) → Se(tBu) + H⁻", "ωB97M-V": 2.43, "PBE0-D3(BJ)": 2.56, "r²SCAN-D4": 2.51, "B2GP-PLYP-D3(BJ)": 2.63, "CCSD(T)": 2.52}, {"member": "e⁻ + TeH(tBu) → Te(tBu) + H⁻", "ωB97M-V": 1.94, "PBE0-D3(BJ)": 2.08, "r²SCAN-D4": 2.01, "B2GP-PLYP-D3(BJ)": 2.13, "CCSD(T)": 2.01}], "agreement": {"margin": 0.05, "all methods": {"on_each_member's_sign": {"agree": 7, "disagree": 0}, "on_each_pair's_order": {"agree": 16, "disagree": 0, "too_close_to_tell": 5}}, "PBE0-D3(BJ) against ωB97M-V": {"on_each_member's_sign": {"agree": 7, "disagree": 0}, "on_each_pair's_order": {"agree": 17, "disagree": 0, "too_close_to_tell": 4}, "mean_difference": 0.09, "mean_absolute_difference_as_percent_of_the_mean_size": 5.8, "mean_absolute_difference_in_changes_between_members_as_percent_of_their_mean_size": 30.4}, "r²SCAN-D4 against ωB97M-V": {"on_each_member's_sign": {"agree": 7, "disagree": 0}, "on_each_pair's_order": {"agree": 17, "disagree": 0, "too_close_to_tell": 4}, "mean_difference": 0.0657, "mean_absolute_difference_as_percent_of_the_mean_size": 5.7, "mean_absolute_difference_in_changes_between_members_as_percent_of_their_mean_size": 37.1}, "B2GP-PLYP-D3(BJ) against ωB97M-V": {"on_each_member's_sign": {"agree": 7, "disagree": 0}, "on_each_pair's_order": {"agree": 18, "disagree": 0, "too_close_to_tell": 3}, "mean_difference": 0.171, "mean_absolute_difference_as_percent_of_the_mean_size": 8.1, "mean_absolute_difference_in_changes_between_members_as_percent_of_their_mean_size": 17.8}, "CCSD(T) against ωB97M-V": {"on_each_member's_sign": {"agree": 7, "disagree": 0}, "on_each_pair's_order": {"agree": 17, "disagree": 0, "too_close_to_tell": 4}, "mean_difference": 0.0414, "mean_absolute_difference_as_percent_of_the_mean_size": 2.4, "mean_absolute_difference_in_changes_between_members_as_percent_of_their_mean_size": 12.7}}}, {"quantity": "the threshold at 0 K of dissociative ionisation, in eV", "methods_and_checks": ["A threshold is the least energy that an electron has to bring for the parts at rest, with no barrier or resonance calculated, and a negative one means that the step gives out energy. Single points in PySCF, in a triple-zeta basis with diffuse functions (quadruple zeta for CCSD(T)), on ωB97X-D3(BJ) structures, with a shared spin–orbit shift and, unless the value is vertical, zero-point energy. A member may never have been made. Each ion has the lowest form that any start reached. Other isomers weren't searched for, and may lie lower. The check that follows covers only the members that are marked as within it. On 16 measured thresholds of dissociative ionisation (of halomethanes, three hydrides and three carbonyls), ωB97M-V is off by a mean of 0.25 eV (2.1%), which passes the limit of 3% that was set beforehand, as do its trends."], "members": [{"member": "e⁻ + MgH(tBu) → Mg(tBu)⁺ + H + 2 e⁻", "ωB97M-V": 9.11, "PBE0-D3(BJ)": 8.92, "r²SCAN-D4": 9.0, "B2GP-PLYP-D3(BJ)": 8.9, "CCSD(T)": 9.04}, {"member": "e⁻ + ZnH(tBu) → Zn(tBu)⁺ + H + 2 e⁻", "ωB97M-V": 9.81, "PBE0-D3(BJ)": 9.58, "r²SCAN-D4": 9.71, "B2GP-PLYP-D3(BJ)": 9.6, "CCSD(T)": 9.82}, {"member": "e⁻ + AlH(tBu) → Al(tBu)⁺ + H + 2 e⁻", "ωB97M-V": 8.79, "PBE0-D3(BJ)": 8.86, "r²SCAN-D4": 9.01, "B2GP-PLYP-D3(BJ)": 8.88, "CCSD(T)": 9.08}, {"member": "e⁻ + PH(tBu) → P(tBu)⁺ (rearranged) + H + 2 e⁻", "note": "P(tBu)⁺ has 1 stretched or broken C–C bond (2.82 Å) and 1 new P–C contact at a bonding distance (1.81 Å). So this value isn't comparable with an intact ion's.", "ωB97M-V": 10.25, "PBE0-D3(BJ)": 10.22, "r²SCAN-D4": 10.18, "B2GP-PLYP-D3(BJ)": 10.33, "CCSD(T)": 10.56}, {"member": "e⁻ + AsH(tBu) → As(tBu)⁺ (rearranged) + H + 2 e⁻", "note": "As(tBu)⁺ has 1 new As–C contact at a bonding distance (2.23 Å). So this value isn't comparable with an intact ion's.", "ωB97M-V": 10.66, "PBE0-D3(BJ)": 10.58, "r²SCAN-D4": 10.69, "B2GP-PLYP-D3(BJ)": 10.66, "CCSD(T)": 10.82}, {"member": "e⁻ + SeH(tBu) → Se(tBu)⁺ + H + 2 e⁻", "ωB97M-V": 11.59, "PBE0-D3(BJ)": 11.46, "r²SCAN-D4": 11.5, "B2GP-PLYP-D3(BJ)": 11.49, "CCSD(T)": 11.66}, {"member": "e⁻ + TeH(tBu) → Te(tBu)⁺ + H + 2 e⁻", "ωB97M-V": 10.68, "PBE0-D3(BJ)": 10.55, "r²SCAN-D4": 10.56, "B2GP-PLYP-D3(BJ)": 10.54, "CCSD(T)": 10.7}], "agreement": {"margin": 0.05, "all methods": {"on_each_member's_sign": {"agree": 7, "disagree": 0}, "on_each_pair's_order": {"agree": 19, "disagree": 0, "too_close_to_tell": 2}}, "PBE0-D3(BJ) against ωB97M-V": {"on_each_member's_sign": {"agree": 7, "disagree": 0}, "on_each_pair's_order": {"agree": 20, "disagree": 0, "too_close_to_tell": 1}, "mean_difference": -0.103, "mean_absolute_difference_as_percent_of_the_mean_size": 1.2, "mean_absolute_difference_in_changes_between_members_as_percent_of_their_mean_size": 10.3}, "r²SCAN-D4 against ωB97M-V": {"on_each_member's_sign": {"agree": 7, "disagree": 0}, "on_each_pair's_order": {"agree": 19, "disagree": 0, "too_close_to_tell": 2}, "mean_difference": -0.0343, "mean_absolute_difference_as_percent_of_the_mean_size": 1.0, "mean_absolute_difference_in_changes_between_members_as_percent_of_their_mean_size": 10.7}, "B2GP-PLYP-D3(BJ) against ωB97M-V": {"on_each_member's_sign": {"agree": 7, "disagree": 0}, "on_each_pair's_order": {"agree": 19, "disagree": 0, "too_close_to_tell": 2}, "mean_difference": -0.07, "mean_absolute_difference_as_percent_of_the_mean_size": 1.2, "mean_absolute_difference_in_changes_between_members_as_percent_of_their_mean_size": 13.1}, "CCSD(T) against ωB97M-V": {"on_each_member's_sign": {"agree": 7, "disagree": 0}, "on_each_pair's_order": {"agree": 19, "disagree": 0, "too_close_to_tell": 2}, "mean_difference": 0.113, "mean_absolute_difference_as_percent_of_the_mean_size": 1.3, "mean_absolute_difference_in_changes_between_members_as_percent_of_their_mean_size": 14.9}}}, {"quantity": "the threshold at 0 K of dissociative attachment, with the electron on what remains, in eV", "methods_and_checks": ["A threshold is the least energy that an electron has to bring for the parts at rest, with no barrier or resonance calculated, and a negative one means that the step gives out energy. Single points in PySCF, in a triple-zeta basis with diffuse functions (quadruple zeta for CCSD(T)), on ωB97X-D3(BJ) structures, with a shared spin–orbit shift and, unless the value is vertical, zero-point energy. A member may never have been made. Each ion has the lowest form that any start reached. Other isomers weren't searched for, and may lie lower. Thresholds of attachment aren't checked against measurements."], "members": [{"member": "e⁻ + MgH(tBu) → Mg(tBu)⁻ + H", "ωB97M-V": 1.93, "PBE0-D3(BJ)": 1.72, "r²SCAN-D4": 1.82, "B2GP-PLYP-D3(BJ)": 1.83, "CCSD(T)": 1.81}, {"member": "e⁻ + ZnH(tBu) → Zn(tBu)⁻ + H", "ωB97M-V": 2.33, "PBE0-D3(BJ)": 2.21, "r²SCAN-D4": 2.29, "B2GP-PLYP-D3(BJ)": 2.24, "CCSD(T)": 2.3}, {"member": "e⁻ + PH(tBu) → P(tBu)⁻ + H", "ωB97M-V": 2.41, "PBE0-D3(BJ)": 2.39, "r²SCAN-D4": 2.39, "B2GP-PLYP-D3(BJ)": 2.4, "CCSD(T)": 2.36}, {"member": "e⁻ + AsH(tBu) → As(tBu)⁻ + H", "ωB97M-V": 2.01, "PBE0-D3(BJ)": 2.0, "r²SCAN-D4": 2.01, "B2GP-PLYP-D3(BJ)": 1.99, "CCSD(T)": 1.96}, {"member": "e⁻ + SeH(tBu) → Se(tBu)⁻ + H", "ωB97M-V": 1.34, "PBE0-D3(BJ)": 1.33, "r²SCAN-D4": 1.32, "B2GP-PLYP-D3(BJ)": 1.29, "CCSD(T)": 1.3}, {"member": "e⁻ + TeH(tBu) → Te(tBu)⁻ + H", "ωB97M-V": 0.94, "PBE0-D3(BJ)": 0.93, "r²SCAN-D4": 0.93, "B2GP-PLYP-D3(BJ)": 0.89, "CCSD(T)": 0.9}], "agreement": {"margin": 0.05, "all methods": {"on_each_member's_sign": {"agree": 6, "disagree": 0}, "on_each_pair's_order": {"agree": 15, "disagree": 0}}, "PBE0-D3(BJ) against ωB97M-V": {"on_each_member's_sign": {"agree": 6, "disagree": 0}, "on_each_pair's_order": {"agree": 15, "disagree": 0}, "mean_difference": -0.0633, "mean_absolute_difference_as_percent_of_the_mean_size": 3.5, "mean_absolute_difference_in_changes_between_members_as_percent_of_their_mean_size": 12.9}, "r²SCAN-D4 against ωB97M-V": {"on_each_member's_sign": {"agree": 6, "disagree": 0}, "on_each_pair's_order": {"agree": 15, "disagree": 0}, "mean_difference": -0.0333, "mean_absolute_difference_as_percent_of_the_mean_size": 1.8, "mean_absolute_difference_in_changes_between_members_as_percent_of_their_mean_size": 6.2}, "B2GP-PLYP-D3(BJ) against ωB97M-V": {"on_each_member's_sign": {"agree": 6, "disagree": 0}, "on_each_pair's_order": {"agree": 15, "disagree": 0}, "mean_difference": -0.0533, "mean_absolute_difference_as_percent_of_the_mean_size": 2.9, "mean_absolute_difference_in_changes_between_members_as_percent_of_their_mean_size": 6.3}, "CCSD(T) against ωB97M-V": {"on_each_member's_sign": {"agree": 6, "disagree": 0}, "on_each_pair's_order": {"agree": 15, "disagree": 0}, "mean_difference": -0.055, "mean_absolute_difference_as_percent_of_the_mean_size": 3.0, "mean_absolute_difference_in_changes_between_members_as_percent_of_their_mean_size": 4.7}}}]}